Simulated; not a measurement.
{"formula": "MnPt4Cu3", "space_group": "I4/mmm", "property": "plasma frequency and Fermi velocity", "method": {"name": "r²SCAN", "program": "The DFT code and BoltzTraP2 26.3.1", "known_error": "In our tests on 28 metals, its plasma frequencies missed the measured ones by 13% in the median and were mostly too high, most of all in the magnets Fe and FeSn, at 1.7 and 2.6 times the measured."}, "notes": ["The sums over the Fermi surface are at 300 K, without spin–orbit coupling, averaged over magnetic domains. The plasma frequency is Drude's, unscreened. All electrons are taken to have one mean free path λ, which isn't calculated. Correlations that make electrons heavier are left out.", "These are the figures of the magnetic order that is given, and can change much with that order.", "The remaining notes are on the crystal's structure and ground state.", "r²SCAN can give a metal moments that are too large, or that the real one lacks, and can choose the wrong order."], "caution": "Some of these results are doubtful; see the notes after them.", "values": {"plasma_frequency_eV": 4.93, "rms_fermi_velocity_1e5_m_per_s": 5.58, "resistivity_times_mean_free_path_1e-16_ohm_m2": 12.5, "lowest_plasma_frequency_eV": 4.44, "highest_plasma_frequency_eV": 5.16, "resistivity_times_mean_free_path_along_best_axis_1e-16_ohm_m2": 11.2, "resistivity_times_mean_free_path_along_worst_axis_1e-16_ohm_m2": 16.2}, "structure": {"cell": {"a": 3.916, "c": 14.359}, "sites": [["Mn", "2a", 0, 0, 0], ["Pt", "8g", 0, 0.5, 0.1262], ["Cu", "2b", 0, 0, 0.5], ["Cu", "4e", 0, 0, 0.2506]], "relaxed_in": "r²SCAN", "starting_structure": "a calculated one from the Alexandria database"}, "ground_state": {"method": "r²SCAN", "program": "dft", "energy_above_hull_meV_per_atom": 7, "magnetic_order": "antiferromagnetic"}, "notes_on_the_results": {"notes": ["The plasma frequency is 5.16 eV in the ab plane and 4.44 along c, with a root mean square of 4.93. On their own k-mesh, these sums have 0.41 states per eV and atom at the Fermi level.", "The resistivity times λ is 11.2 × 10⁻¹⁶ Ω m² in the ab plane and 16.2 along c, with a harmonic mean of 12.5.", "A check of the slopes at some points suggests that the interpolation makes the plasma frequency about 3% too low."]}, "run_times": {"this_property": ["r²SCAN single point with band energies, 93 runs (16 atoms, 480 k-points, spin-polarised): from 65 s (bands at 109 k-points) to 2.0 min (bands at 304 k-points) on 16 vCPUs, summing to 2.4 h.", "BoltzTraP2, band interpolation and Boltzmann transport, 4 runs (16 atoms, 20 bands): from 11 s (109 irreducible k-points) to 27 s (1,978 irreducible k-points) on 4 vCPUs (Intel Xeon), summing to 71 s.", "BoltzTraP2, band interpolation and Boltzmann transport, 2 runs (16 atoms, 20 bands): 2.3 min (5,538 irreducible k-points) and 17 min (15,806 irreducible k-points) on 32 vCPUs.", "Together these used 49 vCPU-hours."]}}